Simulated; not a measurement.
{"formula": "CeEr3S6", "space_group": "P2_1/m", "property": "lattice thermal conductivity", "of": {"temperature_K": 300}, "method": {"name": "the phonons' Boltzmann equation with three-phonon, four-phonon and isotope scattering but none by spins, and wave-like tunnelling between branches, on forces from r²SCAN", "program": "Our DFT code, phono3py 4.13 and FourPhonon 1.3, with our own scripts for the force constants", "known_error": "In our test of r²SCAN near 300 K on 44 crystals that are bonded in three dimensions, it lay typically 13% above single crystals' measured values and 50% above polycrystals', and one in ten was off by a factor of 2. None of those was a metal or a magnet, or held hydrogen."}, "notes": ["The crystal is taken as perfectly ordered, and any mixing of its elements on one kind of site, as in a solid solution, would usually lower the conductivity, and greatly if their masses differ widely.", "The conductivity is a mean over directions, for the perfect lattice as it is at 0 K, whether or not that survives to this temperature.", "The force constants were fitted to the forces in 36 randomly displaced supercells, with Born charges found by perturbation theory in our DFT code with PBEsol+U, on the crystal as relaxed in that, with a U of 4 eV on Ce.", "The forces are those of the ferromagnetic state that was calculated, at 0 K. Heat that the spins carry is left out, and so is their scattering of phonons. That scattering would lower the lattice's part, above all where the spins are disordered. In our test at 300 K, MnF₂, MnO and MnTe, and NiO and Fe₂O₃ with a U, came out at 0.7 to 1.4 times their measured conductivities, but Cr₂O₃ at 3.4 times.", "The strongest bonds set the cubic forces' share, which says little of a loosely held atom.", "The carriers' medians are weighted by the heat that each mode carries, and that of the free path needn't be the product of the other two. These medians follow whichever modes still carry the heat, so more scattering can raise them.", "Branches are counted from the lowest at each wavevector.", "The phonons' mesh has 325 wavevectors, and a listed mode's share of the heat is that of all its equivalent wavevectors together. The modes nearest Γ also stand for the longer waves that the mesh misses, so their shares, and those of the lowest frequencies, depend on the mesh.", "Tunnelling between branches is in the conductivity, and is left out of the shares of the heat and of the medians.", "The 4f levels of Er, which scatter phonons and hold heat in a real crystal, are left out.", "An element's sites are numbered in the order in which the structure lists them.", "The heat capacity and the diffusivity too are the vibrations' alone.", "Wavevectors q are in the reciprocal axes of the conventional cell.", "Our tests of these vibrations against measurement had no crystal with a partly filled 4f shell in the core.", "The remaining notes are on the crystal's structure and ground state.", "Er is calculated as trivalent, with its 4f electrons held in the core, so their moment and levels are left out. Its PAW file is pslibrary's, regenerated with an added f projector that was set by agreement with VASP.", "r²SCAN leaves the 4f electron of trivalent Ce at the Fermi level, which can make an insulator a metal. A partly filled 4f shell has several states in r²SCAN, and a calculation can end in one that is up to 0.1 eV per atom above the lowest.", "Beside the open 4f shell of trivalent Ce, Eu or Yb, the gap in r²SCAN usually opens at the 4f levels, and was 4 to 8 times too narrow in our tests on five oxides.", "r²SCAN can choose the wrong magnetic order, or give one to a crystal that really has none."], "caution": "Some of these results are doubtful; see the notes after them.", "values": {"conductivity_W_per_m_K": 3.4, "conductivity_by_axis_W_per_m_K": {"a": 2.5, "b": 4.4, "c": 3.3}, "isotopically_pure_conductivity_W_per_m_K": 3.5, "conductivity_in_100_nm_grains_W_per_m_K": 2.3, "conductivity_by_axis_within_one_100_nm_grain_W_per_m_K": {"a": 1.6, "b": 3.2, "c": 2.0}, "frequency_below_which_heat_is_carried_in_100_nm_grains_cm-1": {"50%": 57, "90%": 112}, "percent_of_heat_by_the_lowest_three_branches_in_100_nm_grains": 47, "lattice_thermal_diffusivity_mm2_per_s": 2.1, "isochoric_heat_capacity_MJ_per_m3_K": 1.65, "heat_carriers": {"median_free_path_nm": 39, "median_speed_km_per_s": 2.2, "median_lifetime_ps": 18, "percent_of_heat_capacity_that_carries_half_the_heat": 0.87}, "frequency_below_which_heat_is_carried_cm-1": {"50%": 42, "90%": 100}, "percent_of_heat_by_frequency_cm-1": {"0 to 20": 9, "20 to 40": 37, "40 to 60": 23, "60 to 80": 12, "80 to 100": 10, "100 to 120": 4, "120 to 140": 3, "over 140": 3}, "percent_of_heat_by_branch": {"1": 17, "2": 21, "3": 23, "4": 4, "5": 2, "6": 3, "7 to 60": 28}, "modes_that_carry_the_most_heat": [{"branch": 3, "at": "q = (0, 0, 1/5)", "equivalent_wavevectors": 2, "frequency_cm-1": 30, "speed_km_per_s": 4.8, "lifetime_ps": 65, "percent_of_heat": 4.4}, {"branch": 3, "at": "q = (0, 1/13, 0)", "equivalent_wavevectors": 2, "frequency_cm-1": 31, "speed_km_per_s": 4.6, "lifetime_ps": 54, "percent_of_heat": 3.7}, {"branch": 3, "at": "q = (1/5, 0, 0)", "equivalent_wavevectors": 2, "frequency_cm-1": 29, "speed_km_per_s": 4.4, "lifetime_ps": 45, "percent_of_heat": 2.6}, {"branch": 3, "at": "q = (0, 1/13, 1/5)", "equivalent_wavevectors": 4, "frequency_cm-1": 42, "speed_km_per_s": 4.3, "lifetime_ps": 27, "percent_of_heat": 2.6}, {"branch": 3, "at": "q = (1/5, 1/13, −1/5)", "equivalent_wavevectors": 4, "frequency_cm-1": 43, "speed_km_per_s": 4.1, "lifetime_ps": 22, "percent_of_heat": 2.0}, {"branch": 1, "at": "q = (0, 0, 1/5)", "equivalent_wavevectors": 2, "frequency_cm-1": 15, "speed_km_per_s": 2.5, "lifetime_ps": 100, "percent_of_heat": 1.9}, {"branch": 2, "at": "q = (0, 1/13, 1/5)", "equivalent_wavevectors": 4, "frequency_cm-1": 24, "speed_km_per_s": 2.6, "lifetime_ps": 53, "percent_of_heat": 1.8}, {"branch": 3, "at": "q = (1/5, 1/13, 0)", "equivalent_wavevectors": 4, "frequency_cm-1": 39, "speed_km_per_s": 4.0, "lifetime_ps": 21, "percent_of_heat": 1.8}], "heat_capacity_weighted_anharmonic_linewidth_percent_of_frequency": 1.7, "cubic_forces_at_classical_thermal_displacements_percent_of_harmonic": 17, "four_phonon_percent_of_heat_carrying_phonons_scattering": 4, "tunnelling_percent_of_conductivity": 6}, "structure": {"cell": {"a": 11.007, "b": 3.965, "c": 11.265, "beta": 108.86}, "sites": [["Ce", "2e", 0.0498, 0.25, 0.1949], ["Er", "2e", 0.1611, 0.25, 0.5872], ["Er", "2e", 0.4429, 0.25, 0.3333], ["Er", "2e", 0.679, 0.25, 0.0012], ["S", "2e", 0.12, 0.25, 0.9633], ["S", "2e", 0.3935, 0.25, 0.5576], ["S", "2e", 0.478, 0.25, 0.1116], ["S", "2e", 0.7318, 0.25, 0.7709], ["S", "2e", 0.8025, 0.25, 0.2511], ["S", "2e", 0.918, 0.25, 0.5922]], "relaxed_in": "r²SCAN", "starting_structure": "a calculated one from the Materials Project"}, "ground_state": {"method": "r²SCAN", "program": "our DFT code", "energy_above_hull_meV_per_atom": 0, "magnetic_order_without_the_4f_moments_of_Er": "ferromagnetic", "kind_of_order_is_decided_in_this_method": false}, "notes_on_the_results": {"notes": ["The conductivity would be 4% higher without four-phonon scattering, and 1% lower in the relaxation-time approximation.", "Our own correction for the longest sound waves, which phono3py's mesh samples poorly, gives 14% of the conductivity.", "The grains' walls are taken to scatter every phonon. The conductivity in grains includes 0.20 W/(m K) of tunnelling, which was calculated again with the walls' scattering added to the modes' widths. The values by axis within one grain include tunnelling.", "Tunnelling isn't calculated again for the mean values without four-phonon scattering and with one isotope of each element, but is held at 0.20 W/(m K).", "By the fitted force constants, the lowest optical mode at Γ is 42 cm⁻¹, moving the atoms mostly along b, with 79% of its kinetic energy on Er (44% on Er1 and 22% on Er3) and 19% on S; and the lowest mode of the waves that double the cell, at q = (1/2, 0, 0), is 28 cm⁻¹, moving the atoms mostly along b, with 57% of its kinetic energy on Er (52% on Er1), 22% on S and 21% on Ce. Under 40 cm⁻¹ the fit can be off by tens of cm⁻¹, and can hide a weak instability. A mode can be low because its atoms are heavy, so these shares needn't show which atom is held most loosely.", "The fitted force constants give no imaginary phonon.", "Its harmonic spectrum, by frozen waves, isn't settled, since shifts of the atoms by about 0.003 Å changed the energy or the moments by more than harmonic forces allow. So its stability isn't known, and the same may have spoilt the numbers here.", "The remaining notes are on the crystal's structure and ground state.", "The magnetic order is undecided, since the lowest states are too close to rank with confidence.", "The gap depends on the order: in r²SCAN and on the same k-points, another state, with opposed spins and no net moment, has a gap that is 0.06 eV wider."]}, "run_times": {"this_property": ["Drawing of randomly displaced supercells: 3 s on 4 vCPUs (AMD EPYC).", "Our DFT code, r²SCAN single point, 13 runs (spin-polarised): from 10 min (200 atoms, 6 k-points) to 29 min (200 atoms, 12 k-points) on 32 vCPUs, summing to 3.9 h.", "Our DFT code, r²SCAN single point, 27 runs (spin-polarised): from 4.5 min (120 atoms, 6 k-points) to 31 min (160 atoms, 2×2×2 k-mesh) on 16 vCPUs (AMD EPYC), summing to 6.6 h.", "Our DFT code, PBEsol+U single point, 4 runs (spin-polarised): from 31 s (20 atoms, 90 k-points) to 6.7 min (40 atoms, 64 k-points) on 16 vCPUs (AMD EPYC), summing to 14 min.", "Our DFT code, PBEsol+U search for the lowest filling of the orbitals, with its SCF unconverged (40 atoms, 4 k-points, spin-polarised, light settings): 5.0 min on 4 vCPUs (AMD EPYC).", "Our DFT code, PBEsol+U relaxation, 2 runs (40 atoms, spin-polarised): 7.0 min (48 k-points, 2 steps) and 25 min (24 k-points, 15 steps) on 16 vCPUs (AMD EPYC).", "Our DFT code, PBEsol+U single point with band energies, 2 runs (20 atoms, 90 k-points, spin-polarised): 22 s (bands at 7 k-points) and 79 s (bands at 186 k-points) on 16 vCPUs (AMD EPYC).", "Our DFT code, PBEsol+U DFPT permittivity and Born charges with their ground state (20 atoms, 90 k-points, 432-point k-mesh for the field's response in a reduced basis, spin-polarised): 12 min on 32 vCPUs (Intel Xeon).", "phono3py and FourPhonon, phonon Boltzmann transport with three-phonon scattering and randomly sampled four-phonon processes, after a fit of force constants to given forces (20 atoms, 325 three-phonon q-points): 6.3 min on 16 vCPUs (Intel Xeon).", "Together these used 252 vCPU-hours."]}}